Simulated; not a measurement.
{"formula": "Nb3Sb2Te5", "space_group": "I-43m", "property": "Pockels effect", "method": {"name": "r²SCAN perturbation theory for χ⁽²⁾, the Raman tensors, the Born charges and the vibrations at Γ, in a clamped cell at 0 K and at low optical frequency", "program": "The DFT code for the response and the vibrations for the crystal's structure, with our own scripts for combining those by Veithen, Gonze and Ghosez's formula", "known_error": "In our tests on three crystals whose gaps in r²SCAN are under 1.5 eV, CdSe's r was 0.9 times the measured one, GaAs's 1.4 times, and CuCl's had the wrong sign."}, "notes": ["r is in Voigt's notation, with x, y and z along a, b and c. Symmetry gives the entries that aren't listed, and all change sign in the inverted crystal.", "Each largest value is over all polarisations of the light and directions of the field. The field's sense, which isn't given, is the one that makes r positive, and its parts' signs follow that.", "A field E changes the refractive index n by −n³rE/2.", "A direction in square brackets is a lattice vector's.", "The values leave out spin–orbit coupling."], "caution": "The crystal's structure or ground state is in some doubt; see the notes after the results.", "values": {"largest_r_pm_per_V": 0.03, "largest_n3r_pm_per_V": 3.03, "largest_n3r_over_the_permittivity_along_the_field_pm_per_V": 0.13, "of_the_largest_r": {"light_polarised": "along [111]", "field": "along [111]", "electrons_part_pm_per_V": -0.11, "ions_part_pm_per_V": 0.14, "clamped_permittivity_along_the_field": 24.2, "vibrations_that_give_most": [{"frequency_cm-1": 223, "part_pm_per_V": 0.07, "kinetic_energy": "74% on Nb, 15% on Te and 11% on Sb"}, {"frequency_cm-1": 130, "part_pm_per_V": 0.03, "kinetic_energy": "74% on Te and 16% on Nb"}, {"frequency_cm-1": 199, "part_pm_per_V": 0.03, "kinetic_energy": "77% on Nb and 20% on Te"}]}, "r_pm_per_V": {"r41": 0.03}, "electrons_parts_pm_per_V": {"r41": -0.09}, "ions_parts_pm_per_V": {"r41": 0.12}, "refractive_index": 4.647}, "structure": {"cell": {"a": 9.892}, "sites": [["Nb", "12e", 0.3429, 0, 0], ["Sb", "8c", 0.1659, 0.1659, 0.1659], ["Te", "8c", 0.3368, 0.3368, 0.3368], ["Te", "12d", 0.25, 0.5, 0]], "relaxed_in": "r²SCAN", "starting_structure": "a calculated one from the Materials Project"}, "ground_state": {"method": "r²SCAN", "program": "dft", "energy_above_hull_meV_per_atom": 6, "magnetic_order": "none"}, "notes_on_the_results": {"notes": ["The electrons' response keeps r²SCAN's own gap, which is about 1.3 eV on its k-mesh, though a mesh can miss the band edges. The cell is clamped, as above its acoustic resonances, so the part that a piezoelectric strain adds is left out.", "The product n³r is largest for about the same light and field as r.", "The ratio of n³r to the clamped permittivity along the field is largest for about the same light and field as r.", "The largest r is a small remainder of larger parts that nearly cancel, so in proportion it's less sure than usual, and may depend much on the structure.", "The structure was relaxed with older ones.", "The remaining notes are on the crystal's structure and ground state.", "Without spin–orbit coupling, a narrow gap in r²SCAN of a compound of Sb, Te, Hg or Tl can be too wide as well as too narrow."]}, "run_times": {"this_property": ["r²SCAN DFPT Γ-point phonons, permittivity and Born charges with their ground state (20 atoms, 4×4×4 k-mesh, further k-points of its own for the field's response): 83 s on 16 vCPUs (Intel Xeon).", "r²SCAN DFPT Raman tensors and χ⁽²⁾ with their ground state (20 atoms, 3×3×3 k-mesh, further k-points of its own for the field's response): 10 min on 16 vCPUs (Intel Xeon).", "Together these used 3.1 vCPU-hours."]}}